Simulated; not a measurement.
{"formula": "Ba6Sb2NSe", "space_group": "P2_1/c", "property": "magnetic ground state among collinear orders", "method": {"name": "r²SCAN+rVV10", "program": "dft", "known_error": "On metals with no moment on V to Ni or in an f shell in our tests, it told rightly whether a magnet has a net moment or is an antiferromagnet in 4 of 7, gave moments to 7 of 18 that have no magnetic order, and made weak magnets' moments several times too large. Its competing phases and elements may have used any of our builds. Put on one zero, their energies agreed within 0.13 meV per atom in nine of ten, but about one magnetic run in fifty ended in another state."}, "notes": ["The values with spin–orbit coupling rest on a further run, with no atom moved and the spins started along c. All the others leave it out.", "The polarisation is averaged over about 0.1 eV."], "caution": "Some of these results are doubtful; see the notes after them.", "values": {"magnetic_order": "ferromagnetic", "kind_of_order_is_decided_in_this_method": false, "net_moment_μB_per_formula_unit": 0.99, "magnetisation_T": 0.03, "spin_polarisation_at_fermi_level_percent": 89, "with_spin_orbit": {"net_spin_moment_μB_per_formula_unit": 0.97}, "without_it_on_the_same_k_points": {"net_spin_moment_μB_per_formula_unit": 0.97}, "list_of_orders": [{"order": "parallel spins", "energy_meV_per_magnetic_atom": 0}, {"order": "no moments", "energy_meV_per_magnetic_atom": 7.4}]}, "structure": {"cell": {"a": 7.645, "b": 8.736, "c": 13.674, "beta": 124.06}, "sites": [["Ba", "4e", 0.1124, 0.2132, 0.4481], ["Ba", "4e", 0.2479, 0.6739, 0.45], ["Ba", "4e", 0.3292, 0.0328, 0.2292], ["Sb", "4e", 0.2061, 0.0892, 0.7482], ["N", "2a", 0, 0, 0], ["Se", "2d", 0.5, 0, 0.5]], "relaxed_in": "r²SCAN+rVV10", "starting_structure": "a calculated one from the Alexandria database"}, "ground_state": {"method": "r²SCAN+rVV10", "program": "dft", "energy_above_hull_meV_per_atom": 100}, "notes_on_the_results": {"notes": ["By their coarse meshes of k-points, the list's energies can be several meV off.", "The magnetic order is undecided, since a rougher run with opposed spins, which are slight within the atomic spheres, ended near or below parallel spins and wasn't followed up. The values are for the lowest of the other states. The moment lies between the atoms. DFT often gives a metal weak moments that the real one lacks, so this one's may not be real.", "No state is clearly lower than this one, of those found from ten collinear starts. The list's distances and energies, per Ba, are from rougher runs with fewer k-points, on the structure relaxed from parallel spins. With the two compared states relaxed and with the full k-points, the best other state lies 5.9 meV per Ba higher. Most of the moment lies outside the spheres of the atoms that count as magnetic, so these energies aren't couplings between those atoms' spins. One rougher run, whose opposed spins are slight within the atomic spheres, ended 3.9 meV per Ba above parallel spins, and isn't counted among the other states. So parallel spins may lead by less or not at all.", "It isn't a half-metal: the minority spin has a gap of 1.49 eV, but the Fermi level lies 0.07 eV above it."]}}